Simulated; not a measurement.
{"formula": "Na3AlSe3", "space_group": "P2_1/c", "property": "band gap under pressure", "method": {"name": "r²SCAN+rVV10, from cells of slightly less and more volume with the shape and atoms relaxed, at 0 K", "program": "dft", "known_error": "In our tests of r²SCAN on nine mostly stiff crystals without moments, the gap's dE/d ln V was on average 1.0 eV from the measured one and its dE/dP 7 meV per GPa, though a soft crystal's error per GPa can be many times that."}, "notes": ["The remaining notes are on the crystal's structure and ground state.", "The gap in r²SCAN+rVV10 is typically 20 to 30% too narrow, by our tests."], "values": {"gap_slope_with_pressure_meV_per_GPa": 135, "gap_slope_with_log_volume_eV": -3.46, "least_direct_gap_slope_with_log_volume_eV": -4.05, "hydrostatic_bulk_modulus_GPa": 25.7}, "structure": {"cell": {"a": 7.42, "b": 7.12, "c": 14.982, "beta": 119.03}, "sites": [["Na", "4e", 0.0611, 0.0267, 0.2843], ["Na", "4e", 0.2735, 0.5068, 0.6108], ["Na", "4e", 0.3102, 0.0071, 0.5985], ["Al", "4e", 0.3357, 0.6392, 0.4185], ["Se", "4e", 0.0469, 0.7457, 0.9255], ["Se", "4e", 0.3442, 0.7364, 0.2711], ["Se", "4e", 0.3489, 0.2037, 0.9283]], "relaxed_in": "r²SCAN+rVV10", "starting_structure": "a measured one from the Crystallography Open Database"}, "ground_state": {"method": "r²SCAN+rVV10", "program": "dft", "energy_above_hull_meV_per_atom": 0, "band_gap_eV": 3.13, "magnetic_order": "none"}, "notes_on_the_results": {"notes": ["With 2% less and more volume (steps of 0.02 in ln V), and the shape and atoms relaxed, the pressure changes by +0.54 and −0.49 GPa, which is a bulk modulus of 25.7 GPa. Each 1% of volume changes a by 0.35%, b by 0.39% and c by 0.34%, and the angles too.", "The r²SCAN+rVV10 gap changes by +70 meV when squeezed and by −68 meV when stretched, so dE/d ln V is −3.46 eV and dE/dP is 135.0 meV per GPa.", "The least direct gap changes by +82 meV when squeezed and by −80 meV when stretched, so its dE/d ln V is −4.05 eV and its dE/dP is 157.8 meV per GPa."]}, "run_times": {"this_property": ["r²SCAN+rVV10 relaxation in a fixed cell, 7 runs (28 atoms, 60 k-points): from 28 s (1 step) to 97 s (5 steps) on 16 vCPUs (Intel Xeon), summing to 7.2 min.", "r²SCAN+rVV10 single point with band energies, 3 runs (28 atoms, 18 k-points, bands at 40 k-points): 21 to 34 s each on 16 vCPUs (Intel Xeon), summing to 78 s.", "Together these used 2.3 vCPU-hours."]}}